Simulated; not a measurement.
{"material": "ZrO2 with Eu on 12.5% of the cation sites and compensating vacancies on 3.12% of the O sites, stress-free", "wanted": "its permittivity, stiffness and piezoelectric constants", "series": ["ZrO2 with 4 X on cation sites and 2 anion vacancies, in a cell of 32 formula units, stress-free: the element X changes", "Fluorite oxides with 4 Eu on cation sites and 2 anion vacancies, in a cell of 32 formula units, stress-free: the host changes", "ZrO2 with 2n Eu on cation sites and n anion vacancies, in a cell of 32 formula units, stress-free: the number n changes"], "method": "Plane-wave PAW DFT in our DFT code, at 0 K, in a neutral periodic cell of 32 formula units, Zr28Eu4O62, with a smooth cutoff centred at 570 eV (510 in HSE06). Structures were searched with the learned potential PET-MAD, and relaxed on the forces of r²SCAN+rVV10. The cations are in one fixed quasi-random arrangement. Vacancies and guest anions are on the lowest sites that a search of each stress-free phase found. The search for the tetragonal phase leans against forms in which Hf and Zr lose their eighth bond, so such a form can lie lower. The cell's edges are relaxed and its angles held, but for the monoclinic one. The 4f shell of Eu is held in the core. Values in r²SCAN, PBEsol, LDA and HSE06 are each relaxed again in that functional, on its own lattice. Gaps are between the last filled and the first empty level on four k-points that include Γ, after a search for lower electronic states. Optical permittivities and Born charges are by perturbation theory, on k-points that our DFT code refines. The ions' harmonic response, the stiffness and the Berry phases are by finite differences on the k-point (¼, ¼, ¼), and in HSE06 on those four points.", "definitions": "Permittivities are relative and at fixed strain, stiffnesses are at fixed field, and piezoelectric constants are the proper ones. All are those of one domain, with no part from moving walls, hopping defects or a change of phase. Axes 1, 2 and 3 are x, y and z, which lie along or near each cell's a, b and c. In the polar phase a is the long axis, and c points along the polarisation as counted from the fluorite structure. The tetragonal phase has a cell like the fluorite's, and its fourfold axis is that of its largest shift, which is usually a. d33f is along c, with the plane across it clamped. A mean is a third of the trace. The effective polar frequency is that at which one vibration with all the Born charges' strength would give the ions' part of the permittivity. The shifts are means along axis 3, for a field or a strain along it, and linearity is tested only there. Coordinations are Hoppe's effective ones.", "known_errors": ["Mean errors of r²SCAN+rVV10 against measurements at room temperature, with marks that were set beforehand: monoclinic and polar fluorites' static permittivity, 17% on 4 values (mark 25%); bulk yttria-stabilised zirconia's static permittivity, 21% on 4 values (mark 20%) and 44% on 1 change with doping, which misses; doped tetragonal and cubic films' static permittivity, 41% on 6 values (mark 25%), which misses; yttria-stabilised zirconia's optical permittivity, 9% on 1 value (mark 10%).", "For HfO2 and its alloys alone, the sizes were off by these amounts: static permittivity −31 to +145% (8 values).", "For ZrO2 and its alloys alone, the sizes were off by these amounts: static permittivity −11 to +27% (6 values); optical permittivity +9% (1 value).", "Laboratories differ by up to about half on these permittivities. Stiffnesses, piezoelectric constants, strained films and uncompensated vacancies weren't checked against measurements.", "Against denser k-meshes, in one or two doped cells, the semilocal permittivities, stiffnesses and e33 moved by 0.2% at most, and the shears' e by under 2%, but the one k-point splits tetragonal HfO2's two equal principal values by up to 6%.", "In 16 polar cells VASP, along our DFT code's patterns of shifts, differed on average by 2.9% in the ions' part of ε33, 3.7% in e33 and 0.6% in C33.", "In 3 doped hafnias, the standard deviation between two or three quasi-random arrangements was 0 to 2% in the monoclinic phase's mean static permittivity, 1 to 5% in the polar one's, 18 to 39% in the tetragonal one's and 7 to 43% in e33.", "In 5 doped zirconias, the standard deviation between two or three quasi-random arrangements was 0 to 1% in the monoclinic phase's mean static permittivity, 1 to 10% in the polar one's, 2 to 7% in the tetragonal one's and 3 to 32% in e33."], "doubts": ["Some of these results are doubtful; see the notes after them."], "phases": {"polar orthorhombic (Pca2₁)": {"mean_static_permittivity": {"r²SCAN+rVV10": 27.2, "r²SCAN": 27.3, "PBEsol": 28.2, "LDA": 35.1, "HSE06": 26.1}, "static_permittivity_11_22_33": {"r²SCAN+rVV10": [20.9, 26.5, 34.1], "r²SCAN": [21.5, 27.4, 33.2], "PBEsol": [22.1, 28.2, 34.2], "LDA": [21.0, 27.5, 56.8], "HSE06": [20.8, 26.3, 31.3]}, "mean_optical_permittivity": {"r²SCAN+rVV10": 4.88, "r²SCAN": 4.86, "PBEsol": 5.32, "LDA": 5.31, "HSE06": 4.53}, "e33_C_per_m2": {"r²SCAN+rVV10": -1.09, "r²SCAN": -0.9, "PBEsol": -1.03, "LDA": -0.43, "HSE06": -0.8}, "e31_C_per_m2": {"r²SCAN+rVV10": -0.06, "r²SCAN": -0.53, "PBEsol": -0.08, "LDA": 4.28, "HSE06": -0.72}, "e32_C_per_m2": {"r²SCAN+rVV10": -1.15, "r²SCAN": -1.11, "PBEsol": -1.02, "LDA": -0.65, "HSE06": -1.02}, "e15_C_per_m2": {"r²SCAN+rVV10": 0.04, "r²SCAN": -0.02, "PBEsol": 0.04, "LDA": 0.22, "HSE06": -0.05}, "e24_C_per_m2": {"r²SCAN+rVV10": 0.85, "r²SCAN": 0.82, "PBEsol": 0.88, "LDA": 1.05, "HSE06": 0.73}, "d33_pm_per_V": {"r²SCAN+rVV10": -2.5, "r²SCAN": -1.5, "PBEsol": -2.5, "LDA": -5.4, "HSE06": -1.1}, "d31_pm_per_V": {"r²SCAN+rVV10": 2.1, "r²SCAN": -0.1, "PBEsol": 1.9, "LDA": 23.5, "HSE06": -1.1}, "d32_pm_per_V": {"r²SCAN+rVV10": -3.1, "r²SCAN": -2.6, "PBEsol": -2.8, "LDA": -9.0, "HSE06": -2.1}, "d15_pm_per_V": {"r²SCAN+rVV10": 0.7, "r²SCAN": -0.3, "PBEsol": 0.6, "LDA": 3.7, "HSE06": -0.9}, "d24_pm_per_V": {"r²SCAN+rVV10": 12.5, "r²SCAN": 12.1, "PBEsol": 13.7, "LDA": 16.6, "HSE06": 10.4}, "d33f_pm_per_V": {"r²SCAN+rVV10": -2.91, "r²SCAN": -2.42, "PBEsol": -2.84, "LDA": -1.02, "HSE06": -2.09}, "C11_C22_C33_GPa": {"r²SCAN+rVV10": [329, 359, 373], "r²SCAN": [317, 355, 370], "PBEsol": [319, 346, 360], "LDA": [273, 374, 389], "HSE06": [315, 364, 379]}, "C23_C13_C12_GPa": {"r²SCAN+rVV10": [135, 121, 141], "r²SCAN": [132, 111, 132], "PBEsol": [132, 119, 137], "LDA": [147, 128, 148], "HSE06": [133, 106, 128]}, "C44_C55_C66_GPa": {"r²SCAN+rVV10": [68, 65, 96], "r²SCAN": [68, 62, 93], "PBEsol": [65, 62, 92], "LDA": [63, 63, 94], "HSE06": [71, 61, 94]}, "Hill_bulk_and_shear_moduli_GPa": {"r²SCAN+rVV10": [205, 88], "r²SCAN": [198, 86], "PBEsol": [200, 84], "LDA": [205, 82], "HSE06": [198, 88]}, "gap_eV": {"r²SCAN+rVV10": 3.93, "r²SCAN": 4.0, "PBEsol": 3.51, "LDA": 3.51, "HSE06": 5.12}, "lattice_constants_A": {"r²SCAN+rVV10": [5.297, 5.113, 5.172], "r²SCAN": [5.313, 5.125, 5.184], "PBEsol": [5.282, 5.101, 5.157], "LDA": [5.229, 5.068, 5.12], "HSE06": [5.298, 5.111, 5.169]}, "what_explains_them_in_r²SCAN+rVV10": {"volume_per_cation_site_A3": 35.02, "density_g_per_cm3": 6.156, "by_element": {"Eu": {"coordination": 6.9, "bond_A": 2.343, "bader_charge_e": 2.22, "mean_born_charge_e": 4.08, "shift_against_O_pm_per_MV_per_cm": 1.81, "shift_against_O_pm_per_percent_of_strain": -1.39}, "Zr": {"coordination": 6.5, "bond_A": 2.138, "bader_charge_e": 2.68, "mean_born_charge_e": 5.3, "shift_against_O_pm_per_MV_per_cm": 1.34, "shift_against_O_pm_per_percent_of_strain": -0.84}, "O": {"coordination": 3.3, "bond_A": 2.151, "bader_charge_e": -1.35, "mean_born_charge_e": -2.66}}, "largest_shear_stress_that_the_held_shape_leaves_GPa": 0.7, "anions'_mean_polar_shift_A": 0.237, "vacancies'_and_guest_anions'_sites": [{"what": "anion vacancy", "bonded_sites": ["Zr", "Zr", "Zr"], "nearest_dopant_A": 3.5, "nearest_vacancy_A": 7.0}, {"what": "anion vacancy", "bonded_sites": ["Zr", "Zr", "Zr"], "nearest_dopant_A": 4.4, "nearest_vacancy_A": 7.0}], "effective_polar_frequency_per_cm": 277, "ions'_part_of_the_permittivity_33": {"linear": 29.3, "between fields of ±1 MV/cm": 29.8}, "with_the_ions_clamped": {"e33_C_per_m2": 0.54, "C33_GPa": 411}, "ions'_part_of_e33_C_per_m2": {"linear": -1.63, "between strains of ±0.5%": -1.64}}}, "tetragonal (P4₂/nmc)": {"mean_static_permittivity": {"r²SCAN+rVV10": 37.6, "r²SCAN": 37.7, "PBEsol": 37.5, "LDA": 35.6, "HSE06": 36.5}, "static_permittivity's_principal_values": {"r²SCAN+rVV10": [29.1, 35.0, 48.6], "r²SCAN": [30.3, 35.2, 47.7], "PBEsol": [31.5, 35.8, 45.3], "LDA": [27.6, 37.0, 42.2], "HSE06": [30.7, 33.2, 45.6]}, "mean_optical_permittivity": {"r²SCAN+rVV10": 4.97, "r²SCAN": 4.95, "PBEsol": 5.42, "LDA": 5.43, "HSE06": 4.61}, "gap_eV": {"r²SCAN+rVV10": 4.42, "r²SCAN": 4.41, "PBEsol": 3.9, "LDA": 3.91, "HSE06": 5.57}, "lattice_constants_A": {"r²SCAN+rVV10": [5.145, 5.143, 5.173], "r²SCAN": [5.158, 5.157, 5.19], "PBEsol": [5.13, 5.128, 5.155], "LDA": [5.087, 5.082, 5.104], "HSE06": [5.143, 5.142, 5.17]}, "share_of_Hf_and_Zr_with_eight_bonds_of_those_that_vacancies_allow": {"r²SCAN+rVV10": 0.86, "r²SCAN": 0.71, "PBEsol": 0.76, "LDA": 0.9, "HSE06": 0.71}, "no_value": {"r²SCAN+rVV10": "It's unstable against some strain, so nothing that rests on its stiffness is given."}, "what_explains_them_in_r²SCAN+rVV10": {"volume_per_cation_site_A3": 34.22, "density_g_per_cm3": 6.3, "by_element": {"Eu": {"coordination": 7.8, "bond_A": 2.371, "bader_charge_e": 2.23, "mean_born_charge_e": 4.08, "shift_against_O_pm_per_MV_per_cm": 0.7}, "Zr": {"coordination": 6.7, "bond_A": 2.153, "bader_charge_e": 2.69, "mean_born_charge_e": 5.39, "shift_against_O_pm_per_MV_per_cm": 1.02}, "O": {"coordination": 3.4, "bond_A": 2.173, "bader_charge_e": -1.36, "mean_born_charge_e": -2.7}}, "largest_shear_stress_that_the_held_shape_leaves_GPa": 0.5, "anions'_mean_tetragonal_shift_along_a_b_c_A": [0.08, 0.1, 0.16], "vacancies'_and_guest_anions'_sites": [{"what": "anion vacancy", "bonded_sites": ["Zr", "Zr", "Zr", "Zr"], "nearest_dopant_A": 4.2, "nearest_vacancy_A": 6.3}, {"what": "anion vacancy", "bonded_sites": ["Zr", "Zr", "Zr", "Zr"], "nearest_dopant_A": 4.2, "nearest_vacancy_A": 6.3}], "effective_polar_frequency_per_cm": 232, "ions'_part_of_the_permittivity_33": {"linear": 24.6, "between fields of ±1 MV/cm": 24.6}}}, "monoclinic (P2₁/c)": {"mean_static_permittivity": {"r²SCAN+rVV10": 19.7, "r²SCAN": 20.2, "PBEsol": 20.6, "LDA": 19.3, "HSE06": 19.5}, "static_permittivity's_principal_values": {"r²SCAN+rVV10": [16.8, 20.4, 21.9], "r²SCAN": [17.3, 20.9, 22.5], "PBEsol": [17.7, 21.2, 23.0], "LDA": [16.6, 19.9, 21.6], "HSE06": [17.0, 20.0, 21.6]}, "mean_optical_permittivity": {"r²SCAN+rVV10": 4.75, "r²SCAN": 4.72, "PBEsol": 5.15, "LDA": 5.14, "HSE06": 4.39}, "Hill_bulk_and_shear_moduli_GPa": {"r²SCAN+rVV10": [176, 83]}, "gap_eV": {"r²SCAN+rVV10": 4.01, "r²SCAN": 4.04, "PBEsol": 3.55, "LDA": 3.52, "HSE06": 5.17}, "lattice_constants_A": {"r²SCAN+rVV10": [5.336, 5.186, 5.254], "r²SCAN": [5.363, 5.206, 5.257], "PBEsol": [5.332, 5.183, 5.238], "LDA": [5.284, 5.144, 5.2], "HSE06": [5.356, 5.202, 5.236]}, "what_explains_them_in_r²SCAN+rVV10": {"angles_deg": [90.0, 90.0, 98.7], "volume_per_cation_site_A3": 35.93, "density_g_per_cm3": 5.999, "by_element": {"Eu": {"coordination": 6.7, "bond_A": 2.324, "bader_charge_e": 2.21, "mean_born_charge_e": 4.04, "shift_against_O_pm_per_MV_per_cm": 0.59}, "Zr": {"coordination": 6.5, "bond_A": 2.137, "bader_charge_e": 2.67, "mean_born_charge_e": 5.24, "shift_against_O_pm_per_MV_per_cm": 0.61}, "O": {"coordination": 3.3, "bond_A": 2.151, "bader_charge_e": -1.35, "mean_born_charge_e": -2.63}}, "largest_shear_stress_that_the_held_shape_leaves_GPa": 0.4, "vacancies'_and_guest_anions'_sites": [{"what": "anion vacancy", "bonded_sites": ["Eu", "Zr", "Zr"], "nearest_dopant_A": 2.1, "nearest_vacancy_A": 5.5}, {"what": "anion vacancy", "bonded_sites": ["Zr", "Zr", "Zr"], "nearest_dopant_A": 3.6, "nearest_vacancy_A": 5.5}], "effective_polar_frequency_per_cm": 333, "ions'_part_of_the_permittivity_33": {"linear": 15.6, "between fields of ±1 MV/cm": 15.6}}}}, "changes": {"from": "ZrO2, stress-free", "the polar phase's mean static permittivity": {"r²SCAN+rVV10": 2.2, "r²SCAN": 1.5, "PBEsol": 1.8, "LDA": 10.6, "HSE06": 1.3, "methods_agree_on_the_sign": "yes"}, "the polar phase's e33, in C/m²": {"r²SCAN+rVV10": 0.57, "r²SCAN": 0.58, "PBEsol": 0.53, "LDA": 1.35, "HSE06": 0.61, "methods_agree_on_the_sign": "yes"}, "the polar phase's d33 with its plane clamped, in pm/V": {"r²SCAN+rVV10": 1.52, "r²SCAN": 1.48, "PBEsol": 1.45, "LDA": 3.74, "HSE06": 1.47, "methods_agree_on_the_sign": "yes"}, "the tetragonal phase's mean static permittivity": {"r²SCAN+rVV10": -11.1, "r²SCAN": -19.1, "PBEsol": -14.0, "LDA": -4.6, "HSE06": -15.8, "methods_agree_on_the_sign": "yes"}, "the monoclinic phase's mean static permittivity": {"r²SCAN+rVV10": -0.1, "r²SCAN": 0.1, "PBEsol": 0.0, "LDA": -0.2, "HSE06": 0.3, "methods_agree_on_the_sign": "too close to tell"}}, "r²SCAN+rVV10_structure_of_the_polar_phase": {"cell_A": [[10.593, 0.0, 0.0], [0.0, 10.227, 0.0], [0.0, 0.0, 10.344]], "fractional_positions": {"Eu": "0.9936 0.9961 0.9916; 0.7604 0.4914 0.7402; 0.4969 0.4897 0.4954; 0.5093 0.2516 0.2451", "Zr": "0.9809 0.9953 0.5007; 0.9957 0.7649 0.7431; 0.0127 0.7601 0.2474; 0.9856 0.4958 0.0013; 0.9899 0.4949 0.4940; 0.0163 0.2606 0.7481; 0.0171 0.2620 0.2490; 0.7606 0.9969 0.7493; 0.7671 0.9919 0.2492; 0.7338 0.7631 0.0033; 0.7303 0.7606 0.4982; 0.7664 0.4937 0.2460; 0.7384 0.2634 0.9995; 0.7563 0.2565 0.4799; 0.4854 0.9951 0.0036; 0.4697 0.9656 0.4971; 0.5171 0.7601 0.7612; 0.5147 0.7534 0.2483; 0.4824 0.4969 0.0034; 0.5126 0.2582 0.7683; 0.2650 0.9884 0.7528; 0.2633 0.9930 0.2583; 0.2442 0.7662 0.0172; 0.2258 0.7524 0.5080; 0.2749 0.4725 0.7400; 0.2629 0.4938 0.2542; 0.2341 0.2635 0.0082; 0.2366 0.2524 0.4986", "O": "0.8565 0.8567 0.8679; 0.8738 0.8578 0.6196; 0.8624 0.8613 0.3740; 0.8816 0.8545 0.1275; 0.9480 0.5971 0.8263; 0.8254 0.5963 0.5530; 0.9340 0.5951 0.3159; 0.8210 0.5963 0.0684; 0.8757 0.3502 0.8751; 0.8976 0.3562 0.6132; 0.8752 0.3644 0.3671; 0.8857 0.3624 0.1238; 0.9295 0.0918 0.8008; 0.8093 0.0903 0.5722; 0.9252 0.1047 0.3350; 0.8177 0.1046 0.0862; 0.6130 0.8997 0.8784; 0.6202 0.9092 0.6264; 0.6075 0.8804 0.3776; 0.6337 0.8982 0.1280; 0.6689 0.6632 0.8401; 0.5846 0.6603 0.5994; 0.6781 0.6539 0.3278; 0.5678 0.6622 0.0762; 0.6063 0.3957 0.8737; 0.6310 0.3305 0.6154; 0.6385 0.3884 0.3660; 0.6382 0.4014 0.1145; 0.6811 0.1603 0.8200; 0.6724 0.1345 0.3463; 0.5727 0.1606 0.0524; 0.3647 0.8631 0.8839; 0.3734 0.8470 0.6317; 0.3590 0.8456 0.3817; 0.3861 0.8632 0.1327; 0.4040 0.6041 0.8331; 0.3137 0.5934 0.5829; 0.4282 0.5921 0.3113; 0.3184 0.6004 0.0787; 0.3686 0.3537 0.8773; 0.3827 0.3467 0.6345; 0.3555 0.3574 0.3766; 0.3763 0.3705 0.1188; 0.4288 0.0899 0.8263; 0.3344 0.0934 0.5862; 0.4195 0.0800 0.3450; 0.3261 0.1031 0.0906; 0.1266 0.8466 0.8661; 0.1265 0.8964 0.6249; 0.1093 0.8926 0.3766; 0.1426 0.8917 0.1308; 0.0711 0.6518 0.5919; 0.1753 0.6541 0.3356; 0.0745 0.6606 0.0716; 0.1254 0.3998 0.8714; 0.1396 0.3868 0.6205; 0.1160 0.3907 0.3738; 0.1332 0.4024 0.1250; 0.1737 0.1429 0.8398; 0.0735 0.1536 0.5757; 0.1770 0.1540 0.3304; 0.0777 0.1701 0.0848"}}, "notes_on_the_results": {"doubts": ["Of two searches for the stress-free polar phase, before any neutral vacancy was added, the less distorted cell was kept, which lay 17% of the way to another phase or variant. The other, at 44%, was 22 meV per formula unit lower in r²SCAN+rVV10.", "The methods disagree widely on the polar phase's e33, in C/m²: from -1.09 to -0.43.", "In r²SCAN, PBEsol and HSE06 the tetragonal cell has distorted with the cell's own period, and only 71 to 76% of the Hf and Zr that could have eight bonds keep them. That can halve its permittivity.", "In r²SCAN+rVV10 the tetragonal cell would deform if it were wholly free, so its permittivity is only that of a held cell. The other methods weren't tested for that."]}, "run_times": ["one phase's search with PET-MAD, and its r²SCAN+rVV10 relaxations in our DFT code, 6 runs (94 atoms): 1,726 to 5,053 s each on 8 vCPUs (AMD EPYC, Intel Xeon).", "r²SCAN+rVV10 relaxations and responses to fields and strains, for 3 phases, in our DFT code (94 atoms): 6,975 s on 16 vCPUs (Intel Xeon).", "the phases relaxed again in r²SCAN, in our DFT code, with steps from PET-MAD (94 atoms): 232 s on 8 vCPUs (AMD EPYC).", "r²SCAN relaxations and responses to fields and strains, for 3 phases, in our DFT code (94 atoms): 4,216 s on 16 vCPUs (Intel Xeon).", "the phases relaxed again in PBEsol, in our DFT code, with steps from PET-MAD (94 atoms): 155 s on 8 vCPUs (Intel Xeon).", "PBEsol relaxations and responses to fields and strains, for 3 phases, in our DFT code (94 atoms): 1,087 s on 16 vCPUs (AMD EPYC).", "the phases relaxed again in LDA, in our DFT code, with steps from PET-MAD (94 atoms): 193 s on 8 vCPUs (Intel Xeon).", "LDA relaxations and responses to fields and strains, for 3 phases, in our DFT code (94 atoms): 1,799 s on 16 vCPUs (Intel Xeon).", "HSE06 relaxations and responses to fields and strains, for 3 phases, in our DFT code (94 atoms): 381 s on one H100."]}